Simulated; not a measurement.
{"formula": "KNaMnH9", "space_group": "Pnma", "property": "spin–orbit splittings at the band edges", "method": {"name": "r²SCAN with spin–orbit coupling", "program": "dft", "known_error": "In our tests on 11 semiconductors with no atom heavier than tellurium, r²SCAN's split-off energies were typically 5% under the measured ones (in Carrier and Wei, arXiv:cond-mat/0403409), while its gaps are usually too narrow, and its spin splittings have had only one test against measurement (Sakano et al., arXiv:1205.3005)."}, "notes": ["The bands, and so the gap, were made self-consistent with spin–orbit coupling, with no atom moved.", "The crystal has an inversion, which with time reversal keeps every level twofold, so no band's spins are split.", "Coordinates of k are in the reciprocal axes of the conventional cell.", "The remaining notes are on the crystal's structure and ground state.", "The gap in r²SCAN is typically 20 to 30% too narrow, by our tests."], "structure": {"cell": {"a": 8.806, "b": 5.235, "c": 9.65}, "sites": [["K", "4c", 0.0273, 0.25, 0.1749], ["Na", "4c", 0.1355, 0.25, 0.5741], ["Mn", "4c", 0.2726, 0.25, 0.8828], ["H", "4c", 0.1025, 0.25, 0.8612], ["H", "4c", 0.3318, 0.25, 0.0313], ["H", "4c", 0.3725, 0.25, 0.7556], ["H", "8d", 0.1015, 0.5471, 0.3956], ["H", "8d", 0.1932, 0.0414, 0.9686], ["H", "8d", 0.2269, 0.0422, 0.7789]], "relaxed_in": "r²SCAN", "starting_structure": "a guess, made by putting other elements into another crystal's structure, and relaxing or resizing it with learned potentials"}, "values": {"r²SCAN_gap_without_the_coupling_eV": 4.52, "r²SCAN_gap_with_the_coupling_eV": 4.52, "valence_top_at": "zone-boundary point k = (0, 0.5, 0)", "conduction_bottom_at": "Γ", "valence_spin_splitting_meV": 0, "valence_spin_splitting_coefficient_α_eV_Å": 0, "conduction_spin_splitting_meV": 0, "conduction_spin_splitting_coefficient_α_eV_Å": 0}, "ground_state": {"method": "r²SCAN", "program": "dft", "energy_above_hull_meV_per_atom": 0, "magnetic_order": "none"}, "notes_on_the_results": {"notes": ["Without the coupling, neither edge is a threefold level that lies clear of the other bands, so no split-off energy is given."]}, "run_times": {"this_property": ["r²SCAN+SOC single point with band energies (48 atoms, 24 k-points, with a search for the band edges over many further k-points): 17 s on 16 vCPUs (Intel Xeon)."]}}